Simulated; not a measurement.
{"formula": "ScZr3N", "space_group": "Pm-3m", "property": "plasma frequency and Fermi velocity", "method": {"name": "r²SCAN", "program": "The DFT code and BoltzTraP2 26.3.1", "known_error": "In our tests on 28 metals, its plasma frequencies missed the measured ones by 13% in the median and were mostly too high, most of all in the magnets Fe and FeSn, at 1.7 and 2.6 times the measured."}, "notes": ["BoltzTraP2 interpolated the bands from 506 irreducible k-points. The sums over the Fermi surface are at 300 K, without spin–orbit coupling. The plasma frequency is Drude's, unscreened. All electrons are taken to have one mean free path λ, which isn't calculated. Correlations that make electrons heavier are left out."], "values": {"plasma_frequency_eV": 3.37, "rms_fermi_velocity_1e5_m_per_s": 3.02, "resistivity_times_mean_free_path_1e-16_ohm_m2": 13.8}, "structure": {"cell": {"a": 4.567}, "sites": [["Sc", "1a", 0, 0, 0], ["Zr", "3c", 0, 0.5, 0.5], ["N", "1b", 0.5, 0.5, 0.5]], "relaxed_in": "r²SCAN", "starting_structure": "a calculated one from the Alexandria database"}, "ground_state": {"method": "r²SCAN", "program": "dft", "energy_above_hull_meV_per_atom": 105, "magnetic_order": "none"}, "notes_on_the_results": {"notes": ["On their own k-mesh, these sums have 0.91 states per eV and atom at the Fermi level."]}, "run_times": {"this_property": ["r²SCAN single point with band energies, 6 runs (5 atoms, 500 k-points): from 7 s (bands at 40 k-points) to 14 s (bands at 320 k-points) on 4 vCPUs (AMD EPYC), summing to 63 s.", "r²SCAN single point with band energies (5 atoms, 500 k-points, bands at 506 k-points): 8 s on 16 vCPUs (Intel Xeon).", "BoltzTraP2, band interpolation and Boltzmann transport, 4 runs (5 atoms, 5 bands): from 3 s (91 irreducible k-points) to 8 s (506 irreducible k-points) on 4 vCPUs (Intel Xeon), summing to 19 s.", "Together these used 7.6 vCPU-minutes."]}}